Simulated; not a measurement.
{"formula": "PdAuIn2", "space_group": "P-3m1", "property": "Bader charges", "method": {"name": "r²SCAN, with Bader's analysis of the density", "program": "our DFT code", "known_error": "In our tests on over 100 crystals, our DFT code's and VASP's mean charges of an element differed by 0.01 e in the median, and by about 0.3 e at most, in perchlorates, where our DFT code's match a calculation with all the electrons."}, "notes": ["A Bader charge is not an oxidation state: in a salt it's usually smaller, and in an alloy it also counts how the atoms share the space.", "Our own script averages the atoms' charges, and gives any maximum of the density on a bond between two like atoms of a non-metal or metalloid to those atoms.", "Electrons between the atoms, as in an electride, count as an atom's unless the density has a maximum there.", "The values leave out spin–orbit coupling."], "structure": {"cell": {"a": 4.233, "c": 5.484}, "sites": [["Pd", "1a", 0, 0, 0], ["Au", "1b", 0, 0, 0.5], ["In", "2d", "1/3", "2/3", 0.2332]], "relaxed_in": "r²SCAN", "starting_structure": "a calculated one, made by putting other elements into a structure from the Materials Project or the Crystallography Open Database and relaxing it with the learned potential PET-OMat"}, "values": {"mean_charges_e": {"Pd": -0.61, "Au": -0.78, "In": 0.69}, "mean_basin_volumes_Å3": {"Pd": 20.4, "Au": 24.8, "In": 19.9}}, "ground_state": {"method": "r²SCAN", "program": "our DFT code", "energy_above_hull_meV_per_atom": 14, "magnetic_order": "none"}, "run_times": {"this_property": ["Our DFT code, r²SCAN single point with Bader charges (4 atoms, 2,916 k-points): 20 s on 4 vCPUs (AMD EPYC)."]}}